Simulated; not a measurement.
{"formula": "EuTiO3", "space_group": "I4/mcm", "property": "Bader charges", "method": {"name": "r²SCAN, with Bader's analysis of the density", "program": "our DFT code", "known_error": "In our tests on over 100 crystals, our DFT code's and VASP's mean charges of an element differed by 0.01 e in the median, and by about 0.3 e at most, in perchlorates, where our DFT code's match a calculation with all the electrons."}, "notes": ["A Bader charge is not an oxidation state: in a salt it's usually smaller, and in an alloy it also counts how the atoms share the space.", "Our own script averages the atoms' charges, and gives any maximum of the density on a bond between two like atoms of a non-metal or metalloid to those atoms.", "Electrons between the atoms, as in an electride, count as an atom's unless the density has a maximum there.", "The remaining notes are on the crystal's structure and ground state.", "r²SCAN can make the volume of a compound of divalent Eu 5% too small.", "r²SCAN can choose the wrong magnetic order in a metal."], "caution": "The crystal's structure or ground state is in some doubt; see the notes after the results.", "values": {"mean_charges_e": {"Eu": 1.74, "Ti": 2.26, "O": -1.33}, "mean_basin_volumes_Å3": {"Eu": 16.2, "Ti": 6.8, "O": 12.0}}, "structure": {"cell": {"a": 5.473, "c": 7.869}, "sites": [["Eu", "4b", 0, 0.5, 0.25], ["Ti", "4c", 0, 0, 0], ["O", "4a", 0, 0, 0.25], ["O", "8h", 0.2073, 0.7073, 0]], "relaxed_in": "r²SCAN", "starting_structure": "a calculated one from the Materials Project"}, "ground_state": {"method": "r²SCAN", "program": "our DFT code", "energy_above_hull_meV_per_atom": 0, "magnetic_order": "antiferromagnetic"}, "notes_on_the_results": {"notes": ["The remaining notes are on the crystal's structure and ground state.", "r²SCAN puts europium's filled 4f states too high, which often closes a gap. In that functional the crystal's electrons nearly fill whole bands, so the real one may well be a semiconductor."]}, "run_times": {"this_property": ["Our DFT code, r²SCAN single point with Bader charges (10 atoms, 9×9×9 k-mesh, spin-polarised): 93 s on 4 vCPUs (AMD EPYC)."]}}